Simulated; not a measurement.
{"formula": "RbLaCdTe3", "space_group": "Cmcm", "property": "band gap", "method": {"name": "HSE06, without phonons or spin–orbit coupling, but for the values that name the coupling", "program": "dft", "known_error": "In our tests on 150 semiconductors to which it gave 1 to 4 eV, HSE06 missed the measured gap by 0.3 eV on average, and was up to about 1 eV too narrow in ionic ones."}, "notes": ["The change that spin–orbit coupling makes to the gap is from HSE06 made self-consistent with it.", "In our tests on 16 gaps under 4 eV, HSE06 with the coupling was 0.2 eV narrower than measured on average, and it can be 1 eV narrower in an ionic crystal.", "Coordinates of k are in the reciprocal axes of the conventional cell."], "values": {"band_gap_eV": 2.38, "gap_type": "indirect, but nearly direct", "valence_top_at": "Γ", "conduction_bottom_at": "zone-boundary point k = (0, 1, 0)", "least_direct_gap_eV": 2.4, "least_direct_gap_at": "Γ", "band_gap_with_spin_orbit_eV": 2.12, "least_direct_gap_with_spin_orbit_eV": 2.14}, "structure": {"cell": {"a": 4.642, "b": 15.897, "c": 12.172}, "sites": [["Rb", "4c", 0, 0.2498, 0.25], ["La", "4a", 0, 0, 0], ["Cd", "4c", 0, 0.5371, 0.25], ["Te", "4c", 0, 0.9278, 0.25], ["Te", "8f", 0, 0.3653, 0.558]], "relaxed_in": "r²SCAN+rVV10", "starting_structure": "a calculated one, made by putting other elements into a structure from the Materials Project or the Crystallography Open Database and relaxing it with the learned potential PET-OMat"}, "ground_state": {"method": "r²SCAN+rVV10", "program": "dft", "energy_above_hull_meV_per_atom": 0, "band_gap_eV": 2.06, "band_gap_with_spin_orbit_eV": 1.85, "magnetic_order": "none"}, "run_times": {"this_property": ["HSE06 single point with band energies (12 atoms, 24 k-points, bands at 4 k-points): 37 s on 16 vCPUs (Intel Xeon).", "HSE06 single point (12 atoms, 12 k-points): 19 s on 16 vCPUs (Intel Xeon).", "HSE06+SOC single point (12 atoms, 12 k-points): 2.2 min on 16 vCPUs (Intel Xeon).", "Together these used 50 vCPU-minutes."]}}